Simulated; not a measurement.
{"formula": "Zr2Ni2GaSb", "space_group": "I-42d", "property": "piezoelectric response", "method": {"name": "r²SCAN, from the Berry phases and stresses of strained cells, the Born charges and the vibrations at Γ, at 0 K", "program": "dft", "known_error": "In our tests of r²SCAN on three crystals like wurtzite, d₃₃ was 2 to 20% from the measured one, and a soft crystal's coefficients, or those whose electrons' and atoms' parts largely cancel, can be much further off."}, "notes": ["The coefficients are the independent ones of one domain, in Voigt's notation, with x along a and y in the plane of a and b. e is for a held strain, and d for a free crystal. Both change sign in the inverted crystal.", "The values leave out spin–orbit coupling.", "The remaining notes are on the crystal's structure and ground state.", "In an intermetallic compound, boride, carbide or silicide of a transition metal, the gap in r²SCAN can be too wide as well as too narrow."], "structure": {"cell": {"a": 6.005, "c": 11.986}, "sites": [["Zr", "8c", 0, 0, 0.2427], ["Ni", "8d", 0.2495, 0.25, 0.125], ["Ga", "4a", 0, 0, 0], ["Sb", "4b", 0, 0, 0.5]], "relaxed_in": "r²SCAN", "starting_structure": "a calculated one from the Open Quantum Materials Database"}, "values": {"largest_longitudinal_e_C_per_m2": 0.25, "largest_longitudinal_d_pC_per_N": 1.7, "largest_shear_d_pC_per_N": 3.0, "size_of_hydrostatic_d_pC_per_N": 0.0, "largest_longitudinal_g_mV_m_per_N": 7.4, "largest_thickness_coupling_k2_percent": 0.1, "largest_shear_thickness_coupling_k2_percent": 0.3, "largest_clamped_film_e31f_C_per_m2": 0.26, "largest_harvesting_figure_GPa": 0.3, "e_C_per_m2": {"e14": -0.23, "e36": -0.2}, "d_pC_per_N": {"d14": -3.0, "d36": -2.6}, "elastic_constants_GPa": {"C11": 257, "C12": 77.5, "C13": 76.4, "C33": 252, "C44": 76.5, "C66": 77.2}}, "ground_state": {"method": "r²SCAN", "program": "dft", "energy_above_hull_meV_per_atom": 0, "magnetic_order": "none"}, "notes_on_the_results": {"notes": ["The longitudinal e is largest in size along (x, y, z) = (0.58, 0.58, 0.58), at −0.25 C/m². Of that, +0.06 comes from the electrons with the atoms held, and −0.31 from the atoms' shifts.", "A plate's most nearly longitudinal thickness vibration has a coupling k² of up to 0.1%, with the plate's normal along (x, y, z) = (0.58, 0.58, 0.58). Along it, the static permittivity with the cell held is 25.3, and the stiffness against stretching is 238 GPa. A shear thickness vibration's k² is up to 0.3%, with the normal along the lattice's [110]. Its motion is along (x, y, z) = (0.00, 0.00, 1.00), with an e of 0.23 C/m² in size and a stiffness at zero field of 76.5 GPa. The static permittivity along that normal is 25.4.", "In a film that its substrate holds in the plane, the transverse coefficient e₃₁,f, which is the charge on its faces for a stretch in the plane, is up to 0.26 C/m² in size, with the film's normal along (x, y, z) = (0.39, 0.83, 0.40). With that normal, e₃₁,f is +0.26 C/m² for a stretch along (x, y, z) = (−0.70, −0.02, 0.72), against +0.05 for one across that. Of the +0.26, −0.06 comes from the electrons with the atoms held, and +0.32 from the atoms' shifts, to which the vibration at 244 cm⁻¹ (63% Zr, 18% Sb and 15% Ni, by kinetic energy) gives +0.19. The harvesting figure e₃₁,f²/ε is up to 0.30 GPa, with the normal along (x, y, z) = (0.39, 0.83, 0.40), where the film's relative permittivity is 25.4.", "In size, the largest longitudinal d is 1.7 pC/N, along (x, y, z) = (0.58, 0.58, 0.58). The largest voltage coefficient g of a plate with electrodes on its faces, which is d over the free crystal's permittivity, both along its normal, is 7.4 mV m/N, along (x, y, z) = (0.58, 0.58, 0.58). The largest shear coefficient of any cut is 3.0 pC/N in size, with the field along a, and the shear in the plane normal to the field. The crystal isn't polar, so an equal pressure on all sides gives no polarisation."]}, "run_times": {"this_property": ["r²SCAN DFPT Γ-point phonons, permittivity and Born charges with their ground state (12 atoms, 200 k-points, further k-points of its own for the field's response): 2.3 min on 16 vCPUs (AMD EPYC).", "r²SCAN single point with Berry-phase polarisation (12 atoms, 8×8×8 k-mesh): 60 s on 4 vCPUs (Intel Xeon).", "r²SCAN single point with Berry-phase polarisation, 4 runs (12 atoms, 8×8×8 k-mesh): 42 to 46 s each on 16 vCPUs (Intel Xeon), summing to 3.0 min.", "Together these used 88 vCPU-minutes."]}}